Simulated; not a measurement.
{"series": "Wet etching by water, with 2 further water molecules: SiF₃ bound to SiH₃ through a bridge", "what_changes": "the bridge", "about": "These values are gathered from the members' own records, and the series may have further members that aren't given here. A pair of members is compared in the methods that have both. The methods disagree on it if two put it in opposite orders, each by more than any stated margin, and it's otherwise too close to tell if one is within that margin. Signs are counted likewise. A percentage is null where the mean size is within the margin. Agreement between methods doesn't show that they're right.", "quantities": [{"quantity": "the free-energy barrier at 25 °C, in kJ/mol, as the largest rise from the separate reactants, their complex or an intermediate", "methods_and_checks": ["Each cluster is a free molecule, whose name gives the bond that breaks after a dash, or as atoms 1 and 2 of its SMILES, and one step's rate isn't a film's etch rate. The functionals' values are def2-TZVPD single points by PySCF 2.15.1, in SMD water unless another continuum is named, on B3LYP-D4's structures, which a learned potential proposed, and with B3LYP-D4's vibrations. Any CCSD(T) is Psi4 1.11's DLPNO, with MP2's correction to the basis limit and ωB97M-V's solvation. The separate reactants are the cluster alone, and the etchant with its waters, each at 1 mol/L but for water, which is pure. Every method's barrier is along the path whose top is the lowest found by ωB97M-V, though it may start from a minimum beside that path, and every method's highest free energy is on that same path, which needn't be the lowest by the other methods. These calculations missed their check against measurements. ωB97M-V's barriers are 13 kJ/mol (17%) off on average for molecules in water, and order 49 of 53 clearly different pairs rightly, but its differences are about as far off as the measured ones are large. Against films' etch rates it's 27 kJ/mol (30%) off for Si, Ge and their compounds, and 44 (54%) too low for metals' oxides. It orders only 24 of 35 clear pairs of films rightly, and wrongly makes nitride faster than silica in dilute HF, and Ge slower than Si in H₂O₂."], "members": [{"member": "SiF₃–OSiH₃", "note": "Associative.", "ωB97M-V": 31.9, "PBE0-D3(BJ)": 35.0, "r²SCAN-D4": 27.4, "LC-ωPBE-D3(BJ)": 37.0, "CCSD(T)": 42.5, "ωB97M-V in C-PCM": 35.2}, {"member": "SiF₃–NHSiH₃", "note": "Associative.", "ωB97M-V": 41.0, "LC-ωPBE-D3(BJ)": 44.5, "CCSD(T)": 53.7, "ωB97M-V in C-PCM": 47.8}, {"member": "SiF₃–N(SiH₃)₂", "note": "Associative.", "ωB97M-V": 40.9, "PBE0-D3(BJ)": 48.1, "r²SCAN-D4": 36.7, "LC-ωPBE-D3(BJ)": 44.6, "CCSD(T)": 55.3, "ωB97M-V in C-PCM": 46.0}]}, {"quantity": "the path's highest free energy above the separate reactants at 25 °C, in kJ/mol", "methods_and_checks": ["Each cluster is a free molecule, whose name gives the bond that breaks after a dash, or as atoms 1 and 2 of its SMILES, and one step's rate isn't a film's etch rate. The functionals' values are def2-TZVPD single points by PySCF 2.15.1, in SMD water unless another continuum is named, on B3LYP-D4's structures, which a learned potential proposed, and with B3LYP-D4's vibrations. Any CCSD(T) is Psi4 1.11's DLPNO, with MP2's correction to the basis limit and ωB97M-V's solvation. The separate reactants are the cluster alone, and the etchant with its waters, each at 1 mol/L but for water, which is pure. Every method's barrier is along the path whose top is the lowest found by ωB97M-V, though it may start from a minimum beside that path, and every method's highest free energy is on that same path, which needn't be the lowest by the other methods. These calculations missed their check against measurements. ωB97M-V's barriers are 13 kJ/mol (17%) off on average for molecules in water, and order 49 of 53 clearly different pairs rightly, but its differences are about as far off as the measured ones are large. Against films' etch rates it's 27 kJ/mol (30%) off for Si, Ge and their compounds, and 44 (54%) too low for metals' oxides. It orders only 24 of 35 clear pairs of films rightly, and wrongly makes nitride faster than silica in dilute HF, and Ge slower than Si in H₂O₂."], "members": [{"member": "SiF₃–OSiH₃", "ωB97M-V": 31.9, "PBE0-D3(BJ)": 35.0, "r²SCAN-D4": 27.4, "LC-ωPBE-D3(BJ)": 37.0, "CCSD(T)": 42.5, "ωB97M-V in C-PCM": 35.2}, {"member": "SiF₃–NHSiH₃", "ωB97M-V": 41.0, "LC-ωPBE-D3(BJ)": 44.5, "CCSD(T)": 53.7, "ωB97M-V in C-PCM": 47.8}, {"member": "SiF₃–N(SiH₃)₂", "ωB97M-V": 40.9, "PBE0-D3(BJ)": 48.1, "r²SCAN-D4": 36.7, "LC-ωPBE-D3(BJ)": 44.6, "CCSD(T)": 55.3, "ωB97M-V in C-PCM": 46.0}]}, {"quantity": "the free energy of the whole reaction with the neutral reagent, between separate molecules with no explicit water at 25 °C, in kJ/mol", "methods_and_checks": ["Each cluster is a free molecule, whose name gives the bond that breaks after a dash, or as atoms 1 and 2 of its SMILES, and one step's rate isn't a film's etch rate. The functionals' values are def2-TZVPD single points by PySCF 2.15.1, in SMD water unless another continuum is named, on B3LYP-D4's structures, which a learned potential proposed, and with B3LYP-D4's vibrations. Any CCSD(T) is Psi4 1.11's DLPNO, with MP2's correction to the basis limit and ωB97M-V's solvation. The separate reactants are the cluster alone, and the etchant with its waters, each at 1 mol/L but for water, which is pure.", "Against eight measured equilibria, ωB97M-V's net reactions are 28 kJ/mol (109%) too favourable for the four in which HF replaces a borate's OH, and 6 (47%) off on average for the rest."], "members": [{"member": "SiF₃–OSiH₃", "ωB97M-V": 1.5, "PBE0-D3(BJ)": 1.7, "r²SCAN-D4": 0.1, "LC-ωPBE-D3(BJ)": 3.7, "CCSD(T)": 4.0, "ωB97M-V in C-PCM": 2.2}, {"member": "SiF₃–NHSiH₃", "ωB97M-V": -30.4, "PBE0-D3(BJ)": -28.5, "r²SCAN-D4": -34.3, "LC-ωPBE-D3(BJ)": -26.5, "CCSD(T)": -30.7, "ωB97M-V in C-PCM": -35.9}, {"member": "SiF₃–N(SiH₃)₂", "ωB97M-V": -38.2, "PBE0-D3(BJ)": -36.5, "r²SCAN-D4": -42.2, "LC-ωPBE-D3(BJ)": -33.6, "CCSD(T)": -39.1, "ωB97M-V in C-PCM": -42.2}], "agreement": {"margin": 4.0, "all methods": {"on_each_member's_sign": {"agree": 2, "disagree": 0, "too_close_to_tell": 1}, "on_each_pair's_order": {"agree": 3, "disagree": 0}}, "PBE0-D3(BJ) against ωB97M-V": {"on_each_member's_sign": {"agree": 2, "disagree": 0, "too_close_to_tell": 1}, "on_each_pair's_order": {"agree": 3, "disagree": 0}, "mean_difference": 1.27, "mean_absolute_difference_as_percent_of_the_mean_size": 5.4, "mean_absolute_difference_in_changes_between_members_as_percent_of_their_mean_size": 4.3}, "r²SCAN-D4 against ωB97M-V": {"on_each_member's_sign": {"agree": 2, "disagree": 0, "too_close_to_tell": 1}, "on_each_pair's_order": {"agree": 3, "disagree": 0}, "mean_difference": -3.1, "mean_absolute_difference_as_percent_of_the_mean_size": 13.3, "mean_absolute_difference_in_changes_between_members_as_percent_of_their_mean_size": 6.5}, "LC-ωPBE-D3(BJ) against ωB97M-V": {"on_each_member's_sign": {"agree": 2, "disagree": 0, "too_close_to_tell": 1}, "on_each_pair's_order": {"agree": 3, "disagree": 0}, "mean_difference": 3.57, "mean_absolute_difference_as_percent_of_the_mean_size": 15.3, "mean_absolute_difference_in_changes_between_members_as_percent_of_their_mean_size": 6.0}, "CCSD(T) against ωB97M-V": {"on_each_member's_sign": {"agree": 2, "disagree": 0, "too_close_to_tell": 1}, "on_each_pair's_order": {"agree": 3, "disagree": 0}, "mean_difference": 0.433, "mean_absolute_difference_as_percent_of_the_mean_size": 5.3, "mean_absolute_difference_in_changes_between_members_as_percent_of_their_mean_size": 8.6}, "ωB97M-V in C-PCM against ωB97M-V": {"on_each_member's_sign": {"agree": 2, "disagree": 0, "too_close_to_tell": 1}, "on_each_pair's_order": {"agree": 3, "disagree": 0}, "mean_difference": -2.93, "mean_absolute_difference_as_percent_of_the_mean_size": 14.6, "mean_absolute_difference_in_changes_between_members_as_percent_of_their_mean_size": 15.6}}}]}